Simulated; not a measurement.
{"formula": "HfCoSb", "space_group": "F-43m", "property": "point defect", "of": {"defect": "C on Sb's site"}, "method": {"name": "r²SCAN supercell at one k-point, searched from several starting structures in PBEsol, corrected for its size, and set against HSE06's band edges", "program": "VASP 6.6.1, with our DFT code for the band edges and the permittivity, and pydefect 0.10.1 for the correction", "known_error": "Twenty-four acceptors' levels were 0.26 eV from measured ones on average, and mostly too deep; formation energies were 0.5 eV off for Schottky and Frenkel pairs, nearly all in halides, and a like calculation of neutral oxygen vacancies was 0.8 eV off."}, "notes": ["Charges from +1 to −1 were calculated, in a supercell of 48 atoms whose images lie 10.4 Å apart. There, at one mean-value k-point, away from Γ, VASP relaxed ten defect structures with PBEsol, and then, with r²SCAN, the best at each charge that the defect held. A relaxation stops, often at its first step in the second functional, once it is predicted to gain under 4 meV more in the first or 8 meV in the second, and that gain is counted. One that runs out of steps may have up to 50 meV left. The size correction (after Kumagai and Oba) uses a static permittivity of 24.", "The remaining notes are on the crystal's structure and ground state.", "The gap in r²SCAN is typically 20 to 30% too narrow, by our tests."], "values": {"host_band_gap_eV": 1.48, "stable_charges": [1, 0, -1], "transition_levels": [{"charges": "+1/0", "above_valence_band_eV": 0.18, "below_conduction_band_eV": 1.3}, {"charges": "0/-1", "above_valence_band_eV": 0.4, "below_conduction_band_eV": 1.08}], "formation_energy_with_fermi_level_at_valence_band_top_eV": {"+1": 5.5, "0": 5.68, "-1": 6.08}, "formation_energy_with_fermi_level_in_mid_gap_eV": 5.34, "growth_for_these_energies": {"favours_the_defect": "most", "chemical_potentials_from_elements_at_0_K_eV": {"C": -0.28, "Sb": -0.19}, "in_equilibrium_with": ["elemental Co", "solid HfC from the Materials Project"]}, "unpaired_electrons": {"+1": null, "0": 1, "-1": 0}, "capture_of_a_carrier": {"charge_before": 0, "captures": "electron", "zero_phonon_line_eV": 1.08, "relaxation_energy_eV": 0.32, "mean_phonon_energy_meV": 19, "huang_rhys_factor": 16.6, "classical_barrier_to_nonradiative_capture_eV": 0.44, "emission_peak_if_radiative_eV": 0.76, "emission_width_at_300_K_eV": 0.31}}, "structure": {"cell": {"a": 6.028}, "sites": [["Hf", "4a", 0, 0, 0], ["Co", "4c", 0.25, 0.25, 0.25], ["Sb", "4b", 0.5, 0.5, 0.5]], "relaxed_in": "r²SCAN", "starting_structure": "a calculated one from the Open Quantum Materials Database"}, "ground_state": {"method": "r²SCAN", "program": "our DFT code", "energy_above_hull_meV_per_atom": 0, "magnetic_order": "none"}, "notes_on_the_results": {"notes": ["Aligned by the mean electrostatic potential, HSE06's valence-band top lies 0.14 eV below r²SCAN's, and its conduction-band bottom 0.04 eV above r²SCAN's, whose gap is 1.30 eV with the supercell's settings. These values leave out spin–orbit coupling, which narrows the ground state's gap by 0.03 eV. Unless it is said below, a deep level stays put while those edges move, so its depth changes by that edge's shift.", "At a charge of −1, it has 4 Co at 2.51 to 2.58 Å and 6 Hf at 2.82 to 2.88 Å, where Sb had 4 Co at 2.61 Å and 6 Hf at 3.01 Å. At a charge of 0, with one unpaired electron and 49% of the atoms' spin on three Co and one Hf, it has 3 Co at 2.25 to 2.31 Å and 3 Hf at 2.56 Å, where Sb had 4 Co at 2.61 Å and 6 Hf at 3.01 Å (of which 3 Hf are now 3.33 to 3.35 Å away and 1 Co is now 3.41 Å away), and lies 0.7 Å off the site. At a charge of +1, with two unpaired electrons and 33% of the atoms' spin on one Co, it has 3 Co at 2.06 to 2.41 Å and 3 Hf at 2.50 to 2.63 Å, where Sb had 4 Co at 2.61 Å and 6 Hf at 3.01 Å (of which 3 Hf are now 3.35 to 3.48 Å away and 1 Co is now 3.45 Å away), and lies 0.7 Å off the site.", "At a charge of 0 the defect can capture an electron from the conduction-band bottom, which frees 1.08 eV. The atoms then move, by 4.2 amu^½ Å in mass-weighted distance, and give 0.32 eV to phonons, so the emission peaks at 0.76 eV. Of that relaxation, 0.05 eV is the correction for the cell's size, mostly for the ions' polarisation beyond it. The motion and its forces are only those within the cell. By the forces that set off that motion, the phonons' mean energy is 19 meV, and so the Huang–Rhys factor is 17. That makes the band 0.19 eV wide at half its height in the cold, and 0.31 eV at 300 K. The two states' parabolas cross 0.44 eV up, which is the classical barrier to capture without light. Any error in HSE06's gap passes into these energies. Stiff modes rule the phonons' mean energy, so the Huang–Rhys factor is a lower bound. In our tests in GaN, this method's emission peaks were 0.15 to 0.9 eV too low.", "The spin isn't settled, since with no unpaired electrons the charge of +1 lies only about 0.13 eV higher than with two. This method has missed carriers that trap themselves on low-spin Co in its oxides, so it may miss one on Co here, and a level near a band edge may in truth be deeper.", "The charge 0 is stable by only 0.11 eV, which is within this method's error, so it may not be stable at all. Each charge's spin was chosen at a k-point that splits degenerate levels, and in PBEsol unless another came close there, so a higher one may be the true one. Only the nearest neighbours are listed, so longer bonds may be left out. HSE06 may make the gap of a non-magnetic compound of Co far too wide, as it does pyrite's by over 1 eV, so levels may lie nearer one edge or both than is given. The edges' error also passes into the formation energies of charged states, and of those with a shallow or localised carrier."]}, "run_times": {"this_property": ["Our DFT code, r²SCAN single point (3 atoms, 6×6×6 k-mesh): 4 s on 4 vCPUs (Intel Xeon).", "Our DFT code, HSE06 single point with band energies (3 atoms, 7×7×7 k-mesh, bands at 4 k-points): 31 s on 16 vCPUs (Intel Xeon).", "Our DFT code, r²SCAN single point with band energies (3 atoms, 7×7×7 k-mesh, bands at 4 k-points): 3 s on 4 vCPUs (Intel Xeon).", "Our DFT code, r²SCAN DFPT Γ-point phonons, permittivity and Born charges with their ground state (3 atoms, 7×7×7 k-mesh, further k-points of its own for the field's response): 13 s on 4 vCPUs (AMD EPYC).", "pydefect, finite-size charge corrections, 12 runs: 1 to 3 s each on 4 vCPUs, summing to 20 s.", "Its runs, timed or not, include those on the perfect crystal, and any on an element, but not those behind its hull of competing phases."]}}